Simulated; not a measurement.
{"formula": "SiC", "crystal": "3C-SiC", "space_group": "F-43m", "property": "how much a point defect lowers the lattice thermal conductivity", "of": {"defect": "Ge on C's site", "site": "4c (0.25, 0.25, 0.25)", "charge": 1, "unpaired_electrons": 1, "masses_amu": {"Ge": 72.6, "C": 12.0}, "1e20_per_cm3_as_percent_of_the_atoms": 0.1}, "method": {"programs": "VASP 6.6.1, with our own scripts for the relaxations and force constants", "steps": ["The defect's spin and starting structure were taken from a separate search of ours in VASP, among several structures.", "The aim was to relax it in r²SCAN in supercells of 64 and 216 sites, and in HSE06 and PBEsol in 64, in a uniform background charge, and to take its force constants from moving the nearby atoms by ±0.02 Å, for its scattering of phonons. The runs have a cutoff of 420 eV and one k-point, away from Γ, but for r²SCAN's relaxation in the small supercell, which has 4 symmetric ones."], "sites_in_the_supercells": {"small": 64, "large": 216}}, "no_result": "Relaxed in r²SCAN, in the small supercell with 4 symmetric k-points, its highest filled level reaches the lowest empty one of that spin. Its vibrations would then mix those levels, which force constants don't describe.", "structure": {"host": {"cell_in_Å": {"r²SCAN": {"a": 4.354}, "HSE06": {"a": 4.344}, "PBEsol": {"a": 4.358}}, "sites_in_r²SCAN": [["Si", "4a", 0.0, 0.0, 0.0], ["C", "4c", 0.25, 0.25, 0.25]], "starting_structure": "a measured one from the Crystallography Open Database"}}, "notes": ["VASP prints its BRMIX warning once in a charged cell's first, rough run, since that starts from neutral atoms' density. That one is harmless."], "run_times": ["r²SCAN relaxation in VASP (64 atoms): 446 s on 32 vCPUs (AMD EPYC)."]}